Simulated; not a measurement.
{"formula": "ScRh2Sn2", "space_group": "Pmmn", "property": "relaxed structure and formation energy", "method": {"name": "r²SCAN", "program": "dft", "known_error": "On alloys and other crystals with few anions or none in our tests, it missed measured formation enthalpies by 0.05 eV per atom and volumes by 1.5% on average. Its competing phases and elements may have used any of our builds. Put on one zero, their energies agreed within 0.13 meV per atom in nine of ten, but about one magnetic run in fifty ended in another state."}, "notes": ["A learned potential took the relaxation's first steps, and DFT finished it. No distortion of lower symmetry was looked for, except any that an order of spins or orbitals brings, so the crystal may be unstable against one.", "The values with spin–orbit coupling rest on a further run, with no atom moved. All the others leave it out.", "The hull is built from a list of measured and predicted phases of these elements, in the same method. Most of those were relaxed by a learned potential and then loosely by DFT, which in a few left the potential's cell as it was.", "In our tests the cohesive energies of 22 transition metals missed by 0.4 eV per atom on average, and a compound carries its elements' errors in proportion.", "The states at the Fermi level are averaged over about 0.1 eV.", "A label such as Rh1 counts that element's sites, in the structure's order.", "The formation energy is relative to hcp Sc (ferromagnetic in r²SCAN, unlike the real metal; the moments lower that metal by about 40 meV per Sc atom), fcc Rh and grey Sn.", "Our list of phases has no other structure of this formula, so none was compared.", "r²SCAN puts grey tin, the reference for Sn, about 0.1 eV per atom too far below white tin, the metal (against the real difference in Mehl et al., arXiv:2010.07168). So a metal's formation energy can be about 0.1 eV too high for each Sn atom, as our fit to measured intermetallics also finds, with a wide scatter. That changes its energy above the hull only where elemental Sn is a competing phase."], "structure": {"origin_choice": 2, "cell": {"a": 4.374, "b": 4.485, "c": 9.747}, "sites": [["Sc", "2a", 0.25, 0.25, 0.1744], ["Rh", "2b", 0.25, 0.75, 0.0003], ["Rh", "2b", 0.25, 0.75, 0.3317], ["Sn", "2a", 0.25, 0.25, 0.495], ["Sn", "2a", 0.25, 0.25, 0.8284]], "relaxed_in": "r²SCAN", "before_relaxation": {"source": "a calculated one from the Alexandria database", "space_group": "Pmmn", "origin_choice": 2, "cell": {"a": 4.393, "b": 4.518, "c": 9.858}, "sites": [["Sc", "2a", 0.25, 0.25, 0.1746], ["Rh", "2b", 0.25, 0.75, 0.0001], ["Rh", "2b", 0.25, 0.75, 0.3298], ["Sn", "2a", 0.25, 0.25, 0.4937], ["Sn", "2a", 0.25, 0.25, 0.8284]]}}, "values": {"formation_energy_eV_per_atom": -0.77, "energy_above_hull_meV_per_atom": 25, "cohesive_energy_eV_per_atom": 5.06, "band_gap_eV": 0.0, "states_at_fermi_level_per_eV_per_atom": 0.31, "unenhanced_sommerfeld_coefficient_mJ_per_K2_per_mol_of_atoms": 0.72, "density_g_per_cm3": 8.48, "volume_Å3_per_atom": 19.12, "magnetic_order": "none", "formation_energy_with_spin_orbit_eV_per_atom": -0.766, "band_gap_with_spin_orbit_eV": 0.0, "states_at_fermi_level_with_spin_orbit_per_eV_per_atom": 0.31, "dimensions_of_bonding": 3, "is_polar": false, "nearest_neighbours_Å": {"Rh–Sn": 2.69, "Sc–Rh": 2.72}, "neighbours": {"Sc": "6 Rh (2 at 2.72, 2 at 2.77 and 2 at 2.81 Å) and 6 Sn (1 at 3.12, 4 at 3.13 and 1 at 3.37 Å)", "Rh1": "4 Sn (2 at 2.75 and 2 at 2.80 Å), 4 Sc (2 at 2.77 and 2 at 2.81 Å) and 4 Rh at 3.13 Å", "Rh2": "6 Sn (2 at 2.69, 2 at 2.75 and 2 at 2.76 Å) and 2 Sc at 2.72 Å", "Sn1": "4 Rh (2 at 2.75 and 2 at 2.76 Å), 1 Sc at 3.12 Å and 5 Sn (4 at 3.13 and 1 at 3.25 Å)", "Sn2": "6 Rh (2 at 2.69, 2 at 2.75 and 2 at 2.80 Å), 5 Sc (4 at 3.13 and 1 at 3.37 Å) and 1 Sn at 3.25 Å"}, "lowest_mixture_of_other_formulas": [{"formula": "Sc2Rh3Sn2", "space_group": "R3m", "share_of_atoms": 0.7, "formation_energy_eV_per_atom": -0.962, "structure_is_by_analogy": true}, {"formula": "RhSn2", "space_group": "Fm-3m", "share_of_atoms": 0.3, "formation_energy_eV_per_atom": -0.407, "structure_is_by_analogy": true}], "energy_above_that_mixture_meV_per_atom": 25}, "notes_on_the_results": {"notes": ["The relaxed crystal is itself among the listed phases, one from Alexandria.", "No lower state came from starting with parallel or opposed spins."]}, "run_times": {"relaxation_and_ground_state": ["The learned potential PET-MAD, first guess at the structure, which DFT may not use (10 atoms): 11 s on 4 vCPUs (Intel Xeon).", "r²SCAN single point, 10 runs (10 atoms): from 9 s (168 k-points, light settings) to 24 s (168 k-points, spin-polarised, light settings) on 4 vCPUs (AMD EPYC), summing to 2.6 min.", "r²SCAN single point, 4 runs (20 atoms, spin-polarised, light settings): from 14 s (84 k-points) to 18 s (80 k-points) on 16 vCPUs (AMD EPYC), summing to 67 s.", "r²SCAN relaxation, 2 runs (10 atoms): 11 s (196 k-points, 5 steps) and 17 s (486 k-points, 4 steps) on 16 vCPUs (AMD EPYC).", "r²SCAN single point with band energies (10 atoms, 252 k-points, bands at 228 k-points): 9 s on 16 vCPUs (AMD EPYC).", "r²SCAN single point with density of states (10 atoms, 147 k-points, 1,176-point k-mesh for the density of states): 10 s on 16 vCPUs (AMD EPYC).", "r²SCAN+SOC single point with density of states (10 atoms, 147 k-points, 1,176-point k-mesh for the density of states): 56 s on 16 vCPUs (AMD EPYC).", "Together these used 56 vCPU-minutes."]}}